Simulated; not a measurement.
{"formula": "Ba2Fe2N3", "space_group": "Cmce", "property": "orbital make-up of the electronic states", "method": {"name": "r²SCAN, with Löwdin's projections of the states", "program": "our DFT code", "known_error": "In our tests on 61 crystals, our DFT code and VASP agreed within 0.05 eV on a centre and 1 point on a share nine times in ten, but another choice of orbitals often changes a share by 10 to 60% of itself, and typically moves a centre by 0.1 eV, or by 0.3 for an early metal's d and 0.7 for a metal's p."}, "notes": ["Our DFT code projects the states on free atoms' orbitals, made orthogonal by Löwdin's method, and our own script averages over energy, so counts and shares are approximate.", "A shell's centre is the mean energy of the middle 80% of its filled states, over all its element's atoms, and its marks are the means around their 10% and 90% points. Its count includes its share of the bonds, so a formally empty shell has one too.", "What a shell has below the lowest energy that is counted, as in the 2s bands of N, O and F, is left out, so its count can be short.", "Energies are from the Fermi level, and states are counted down to −12 eV, or −17 for Ba 5p. A shell may have gaps between its marks, so its centre is a mean and needn't be a level. Weight in a distant band can pull a mark far out, and the centre too.", "Densities of states are of both spins, and are converged to about 5%, except beside narrow peaks and in dips. Those at the Fermi level are averaged over about 0.1 eV, so beside a steep edge they take in its tail.", "The rest of the states lies in shells that aren't named, such as most elements' outer s, or in no orbital, as between the atoms. Most metals' empty p shells aren't projected on, so their neighbours' counts and shares take in part of that weight.", "The empty d shell of Ba is projected on for the shares, and not for the counts.", "The d shell of Ba is wide enough to take in part of the neighbours' states, so its weight at the Fermi level can be too high.", "These states are calculated without spin–orbit coupling, which would split Ba 5p.", "The remaining notes are on the crystal's structure and ground state.", "r²SCAN can give a metal moments that are too large, or that the real one lacks, and can choose the wrong order."], "caution": "The crystal's structure or ground state is in some doubt; see the notes after the results.", "structure": {"cell": {"a": 8.535, "b": 10.407, "c": 5.754}, "sites": [["Ba", "8e", 0.25, 0.1175, 0.25], ["Fe", "8f", 0, 0.1526, 0.8394], ["N", "4a", 0, 0, 0], ["N", "8f", 0, 0.2151, 0.5476]], "relaxed_in": "r²SCAN", "starting_structure": "a calculated one from the Alexandria database"}, "values": {"filled_shells": {"Ba 5p": {"electrons_per_atom": 6.0, "centre_eV": -13.26, "lower_mark_eV": -14.5, "upper_mark_eV": -12.4}, "Fe 3d": {"electrons_per_atom": 6.3, "centre_eV": -3.12, "lower_mark_eV": -5.5, "upper_mark_eV": -1.1}, "N 2p": {"electrons_per_atom": 4.4, "centre_eV": -3.66, "lower_mark_eV": -5.7, "upper_mark_eV": -1.5}}, "states_at_the_fermi_level_per_eV_per_atom": 0.32, "mean_states_per_eV_per_atom_in_ranges_from_the_fermi_level": {"−1.5 to 0 eV": 0.46, "−0.3 to 0 eV": 0.25, "0 to 0.3 eV": 0.43, "0 to 1.5 eV": 0.38}, "shares_at_the_fermi_level_percent": {"Fe 3d": 41, "N 2p": 35, "Ba 5d": 17, "the rest": 8}, "states_at_the_fermi_level_per_eV_per_atom_of_its_element": {"Ba 5d": 0.18, "Fe 3d": 0.46, "N 2p": 0.26}}, "ground_state": {"method": "r²SCAN", "program": "our DFT code", "energy_above_hull_meV_per_atom": 0, "magnetic_order": "antiferromagnetic"}, "notes_on_the_results": {"notes": ["Within 1.5 eV of the Fermi level the density of states, per eV and atom and averaged over about 0.1 eV, is highest (1.25) at the upper end of that range. Within 1.5 eV of the Fermi level it is lowest (0.14) at −0.40 eV.", "The remaining notes are on the crystal's structure and ground state.", "The crystal's relaxation moved far from the starting structure.", "The crystal's relaxation began in space group P2_1/c with 14 atoms in the primitive cell, and ended within 0.03 Å of the higher symmetry of space group Cmce.", "Without a U, r²SCAN may turn an insulating nitride with moments into a metal: in our tests HSE06 opened a gap of over 0.3 eV in 12 of 40 such metals."]}, "run_times": {"this_property": ["Our DFT code, r²SCAN single point with density of states, 2 runs (28 atoms, 96 k-points, 672-point k-mesh for the density of states, spin-polarised): 12 min each on 16 vCPUs (AMD EPYC).", "Of these, the runs added for the analysis of the shells (methods run: r²SCAN) used 3.1 vCPU-hours.", "Of these, the runs added for the analysis of the Fermi level (methods run: r²SCAN) used 3.1 vCPU-hours.", "A calculation may also rest on runs that weren't added for it."]}}